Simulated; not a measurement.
{"material": "amorphous SiO₂/largely crystalline HfO₂ with an oxide layer of 50% Ga and 50% Ti", "family": "dipole layers between amorphous silica and largely crystalline hafnia", "design": {"dopant": "Ga", "codopant": "Ti", "share": 50}, "added_cations_1e14_per_cm2": {"Ga": 3.63, "Ti": 3.63}, "method": "Learned potentials made this structure. NEP89 quenched the two films, and PET-MAD relaxed them, and then, with every mass set to 25 u, melted the middle of the stack at 5000 K, held it at 3200 K for 4.5 ps, cooled it to 1400 K in 9 ps and then to 100 K, and relaxed it. r²SCAN at 500 eV (PAW, Γ point, dipole correction) then relaxed it for up to 12 steps, towards 0.12 eV/Å. Atoms tagged 0 stayed where the potentials put them, and those tagged 2 moved as one body. The undoped stacks' and crystalline oxides' values were calculated beforehand in the DFT code, with the same PAW files. A threshold shift is the vacuum step of a blank, which is the same stack with a layer of HfO₂, less this stack's.", "check_against_measurements": "This method missed its check: for six elements, differences between mean shifts were 0.32 V off, where 0.25 was allowed and predicting no change gives 0.44. That supports a large change's direction, and not its size. The other quantities are unchecked. No measured shift was compared for Ga. Measured with Ti alone, in other stacks: about +0.25 V for 1 nm of its oxide (Maeng et al., Applied Physics Letters 96, 082905, 2010).", "limits": "There is no silicon channel, gate metal or fixed charge, and the layer was put at the interface by hand. The potentials have no explicit long-range electrostatics. PET-MAD's energies favour large dipoles more than r²SCAN's do, so it probably exaggerates differences between layers. The slab's free faces can set its gap. The melt's height is fixed by an assumed volume for each oxide, which the added thickness mostly repeats.", "note": "This is one small glass. Its step scatters from glass to glass by 0.6 to 1.2 V, depending on the layer, so only the mean of many is a prediction. A state's shares are as the DFT code divides it among the atoms, and another division would give other shares.", "zero_of_the_shifts": "The blank only adds HfO₂ to HfO₂, which should shift nothing, yet its vacuum step lies 0.26 ± 0.05 V from that of the stack with no layer, for an unknown cause. So the zero of these shifts is unsure by about that much, and those from the blank were mostly more negative than the measured ones.", "threshold_shift_of_all_cells_V": {"mean": 0.102, "standard_error": 0.063, "cells": 127, "mean_from_the_stack_with_no_layer": 0.364}, "r2SCAN": {"vacuum_step_hafnia_less_silica_eV": -2.311, "slab_gap_eV": 3.313, "highest_filled_state_shares": {"Si": 0.02, "O": 0.96, "Hf": 0.0, "Ga": 0.02, "Ti": 0.0}, "lowest_empty_state_shares": {"Si": 0.0, "O": 0.22, "Hf": 0.07, "Ga": 0.0, "Ti": 0.71}, "threshold_shift_V": 0.532, "largest_force_left_eV_per_angstrom": 0.538, "dopants": {"Ga": {"effective_coordination_number": 4.07, "oxygen_bond_angstrom": 1.88, "share_of_its_oxygens_on_Si": 0.31, "share_of_its_oxygens_on_Hf": 0.69}, "Ti": {"effective_coordination_number": 4.21, "oxygen_bond_angstrom": 1.855, "share_of_its_oxygens_on_Si": 0.39, "share_of_its_oxygens_on_Hf": 0.67}}, "Si_O_Si_bridges": 38, "oxygens_on_one_Si": 20, "O_O_bonds": 0}, "structure_from_the_learned_potentials": {"cell_angstrom": [10.5, 10.5, 29.0], "elements": "Si O O Si O O O O O O O O O O Si O O O O Si O Si O Si O O O Si O O Si O Si Si O O O O O Si O O Si Si Si Si Si O O O O O O Si Si O O O Si Si Si Si O O O O O O Si Si O O O O O Hf O O Hf Hf O O O Hf Hf O Hf O Hf O O Hf O O O O O O O O O O Hf Hf O Hf O Hf Hf Hf O O Hf O O O O O O O O Hf O O O O O O Hf O O Hf O Hf Hf O Hf O Hf Hf Hf O O O O O Ga Ti O O Ga O O O O O O Ti O Ti O O Ga Ti O Ga", "tags": "0110000011001011011111110101001001100110111010111110011011000011000001101222211212122212221112222212212111211111211122111211212112221111222121221111111111111111111111", "positions_angstrom": [[5.218, 5.362, 8.123], [10.38, 8.778, 16.611], [8.156, 3.6, 9.526], [4.324, 3.213, 6.234], [1.137, 1.319, 6.05], [6.629, 0.207, 6.252], [0.399, 10.289, 8.204], [4.559, 6.758, 7.564], [0.396, 0.944, 17.646], [0.915, 9.097, 10.281], [2.836, 3.386, 5.592], [2.194, 7.564, 6.78], [9.863, 0.391, 11.496], [7.838, 1.337, 8.369], [1.569, 2.814, 9.515], [9.356, 5.911, 10.152], [4.456, 1.588, 6.362], [8.896, 9.319, 9.67], [6.189, 4.168, 12.124], [7.477, 1.486, 15.339], [5.413, 5.346, 9.7], [4.392, 9.845, 9.617], [3.778, 0.642, 10.367], [4.242, 2.201, 10.594], [0.028, 6.51, 5.631], [8.88, 4.775, 13.058], [10.154, 7.907, 7.785], [0.847, 9.716, 13.832], [5.563, 3.87, 5.358], [4.366, 4.037, 7.656], [7.896, 6.131, 16.118], [4.326, 9.26, 6.411], [7.028, 4.199, 6.06], [9.448, 4.616, 9.23], [0.748, 5.647, 15.35], [3.38, 8.829, 8.776], [7.637, 2.713, 6.268], [5.087, 8.97, 10.834], [1.583, 10.297, 12.507], [1.472, 2.885, 6.328], [6.833, 6.577, 11.503], [7.573, 1.139, 10.791], [5.002, 8.793, 12.503], [0.607, 7.782, 6.461], [3.212, 6.458, 12.956], [0.201, 0.11, 6.582], [8.479, 10.292, 10.941], [3.039, 3.194, 10.122], [9.398, 7.438, 12.749], [4.273, 2.343, 12.23], [4.958, 10.334, 13.056], [1.792, 2.91, 7.92], [9.182, 0.542, 6.271], [5.686, 5.476, 11.302], [7.281, 2.218, 9.626], [9.522, 5.233, 7.681], [5.67, 2.514, 9.834], [1.287, 1.367, 10.205], [10.381, 8.952, 9.017], [7.81, 1.194, 6.768], [5.103, 0.162, 6.804], [3.623, 8.076, 7.35], [0.287, 3.785, 9.71], [6.735, 2.23, 14.025], [5.194, 0.178, 8.412], [0.514, 9.245, 5.747], [6.644, 5.122, 7.355], [0.252, 3.848, 5.855], [9.777, 5.136, 6.094], [0.872, 0.065, 11.059], [2.22, 4.829, 17.826], [8.309, 4.967, 5.372], [0.248, 9.743, 19.82], [5.46, 8.528, 21.818], [5.462, 5.808, 21.633], [1.964, 7.063, 23.215], [1.963, 5.809, 21.633], [8.53, 10.292, 17.815], [8.8, 5.84, 19.472], [5.458, 1.808, 23.206], [3.695, 4.552, 19.996], [3.709, 0.514, 23.571], [2.495, 10.057, 17.598], [7.21, 9.645, 22.104], [0.211, 4.4, 22.121], [1.958, 3.283, 21.824], [2.053, 5.882, 19.521], [7.207, 2.955, 23.641], [8.957, 1.808, 23.209], [8.96, 3.286, 21.828], [0.158, 5.178, 19.848], [5.003, 5.962, 15.928], [8.817, 6.973, 15.123], [7.209, 8.209, 23.637], [1.954, 0.559, 21.62], [8.964, 5.814, 21.639], [8.957, 0.561, 21.62], [1.962, 8.53, 21.817], [5.462, 9.604, 18.124], [0.208, 2.954, 23.642], [5.459, 0.557, 21.619], [4.001, 7.344, 16.814], [3.71, 4.398, 22.113], [1.764, 0.696, 19.408], [0.356, 1.877, 20.064], [3.937, 3.6, 18.234], [3.712, 8.211, 23.636], [3.648, 8.624, 18.257], [9.789, 0.105, 16.137], [7.039, 3.392, 18.042], [9.003, 1.915, 15.505], [5.553, 5.03, 18.041], [5.461, 7.061, 23.216], [1.179, 8.175, 14.161], [5.464, 2.296, 18.961], [6.068, 8.102, 13.55], [7.207, 0.513, 23.576], [3.714, 5.766, 23.588], [1.235, 0.207, 15.07], [4.093, 4.183, 16.269], [6.662, 2.156, 16.576], [3.711, 9.646, 22.1], [9.113, 7.663, 18.799], [4.0, 7.046, 19.623], [7.211, 5.766, 23.594], [3.944, 1.378, 15.166], [8.961, 8.532, 21.826], [3.693, 10.127, 19.956], [9.246, 0.872, 19.48], [5.461, 3.282, 21.822], [0.218, 5.767, 23.596], [1.957, 1.808, 23.208], [7.2, 10.097, 19.957], [8.008, 8.663, 13.816], [7.293, 8.773, 18.219], [9.736, 9.842, 14.07], [0.212, 9.648, 22.102], [0.206, 0.513, 23.577], [8.963, 7.064, 23.222], [2.344, 1.225, 16.329], [7.21, 4.4, 22.118], [2.829, 2.002, 18.251], [3.708, 2.955, 23.637], [0.215, 8.21, 23.635], [7.711, 9.485, 12.084], [1.654, 3.032, 15.748], [5.456, 0.472, 19.61], [0.264, 6.652, 13.851], [7.162, 4.669, 19.984], [1.724, 7.652, 18.743], [8.569, 6.071, 11.751], [1.641, 6.077, 12.745], [6.868, 5.11, 15.244], [6.838, 7.202, 19.546], [6.8, 7.239, 16.709], [8.336, 5.193, 17.451], [4.193, 5.783, 11.879], [4.912, 1.475, 13.645], [8.415, 2.54, 18.998], [5.525, 6.02, 19.715], [3.568, 5.853, 14.478], [3.587, 8.043, 12.835], [0.184, 8.54, 18.322], [2.141, 4.692, 15.883], [7.506, 10.333, 15.221], [7.321, 4.034, 13.527]]}, "structure_after_r2SCAN": {"cell_angstrom": [10.5, 10.5, 29.0], "elements": "Si O O Si O O O O O O O O O O Si O O O O Si O Si O Si O O O Si O O Si O Si Si O O O O O Si O O Si Si Si Si Si O O O O O O Si Si O O O Si Si Si Si O O O O O O Si Si O O O O O Hf O O Hf Hf O O O Hf Hf O Hf O Hf O O Hf O O O O O O O O O O Hf Hf O Hf O Hf Hf Hf O O Hf O O O O O O O O Hf O O O O O O Hf O O Hf O Hf Hf O Hf O Hf Hf Hf O O O O O Ga Ti O O Ga O O O O O O Ti O Ti O O Ga Ti O Ga", "tags": "0110000011001011011111110101001001100110111010111110011011000011000001101222211212122212221112222212212111211111211122111211212112221111222121221111111111111111111111", "positions_angstrom": [[5.218, 5.362, 8.123], [9.98, 9.296, 16.702], [8.194, 3.633, 9.558], [4.324, 3.213, 6.234], [1.137, 1.319, 6.05], [6.629, 0.207, 6.252], [0.399, 10.289, 8.204], [4.559, 6.758, 7.564], [0.923, 1.538, 17.323], [0.929, 9.124, 10.269], [2.836, 3.386, 5.592], [2.194, 7.564, 6.78], [9.879, 0.41, 11.469], [7.838, 1.337, 8.369], [1.567, 2.88, 9.502], [9.384, 6.037, 10.064], [4.456, 1.588, 6.362], [8.893, 9.301, 9.709], [6.061, 4.643, 12.322], [7.798, 1.949, 15.125], [5.499, 5.318, 9.682], [4.397, 9.875, 9.589], [3.768, 0.679, 10.34], [4.261, 2.239, 10.518], [0.028, 6.51, 5.631], [8.988, 5.208, 12.905], [10.154, 7.907, 7.785], [1.071, 9.93, 13.783], [5.563, 3.87, 5.358], [4.366, 4.037, 7.656], [8.224, 6.642, 15.935], [4.326, 9.26, 6.411], [7.028, 4.199, 6.06], [9.463, 4.678, 9.235], [0.985, 5.854, 15.042], [3.38, 8.829, 8.776], [7.637, 2.713, 6.268], [5.254, 9.102, 10.756], [1.681, 10.459, 12.395], [1.472, 2.885, 6.328], [6.858, 6.89, 11.306], [7.587, 1.175, 10.786], [5.203, 9.004, 12.414], [0.607, 7.782, 6.461], [3.191, 6.912, 12.632], [0.201, 0.11, 6.582], [8.481, 10.322, 10.944], [3.045, 3.235, 10.106], [9.508, 7.839, 12.585], [4.394, 2.469, 12.133], [5.329, 10.518, 12.988], [1.792, 2.91, 7.92], [9.182, 0.542, 6.271], [5.696, 5.78, 11.219], [7.315, 2.25, 9.607], [9.522, 5.233, 7.681], [5.702, 2.544, 9.789], [1.256, 1.426, 10.138], [10.381, 8.952, 9.017], [7.81, 1.194, 6.768], [5.103, 0.162, 6.804], [3.623, 8.076, 7.35], [0.318, 3.881, 9.725], [7.04, 2.612, 13.794], [5.194, 0.178, 8.412], [0.514, 9.245, 5.747], [6.644, 5.122, 7.355], [0.252, 3.848, 5.855], [9.777, 5.136, 6.094], [0.884, 0.121, 10.988], [2.628, 5.359, 17.543], [8.309, 4.967, 5.372], [0.737, 10.42, 19.555], [5.962, 9.19, 21.567], [5.963, 6.471, 21.383], [2.465, 7.725, 22.964], [2.464, 6.472, 21.383], [8.869, 11.303, 17.638], [9.323, 6.354, 19.241], [5.96, 2.47, 22.956], [4.127, 5.11, 19.709], [4.21, 1.177, 23.321], [2.914, 10.527, 17.415], [7.711, 10.307, 21.853], [0.712, 5.062, 21.87], [2.459, 3.945, 21.574], [2.534, 6.447, 19.234], [7.708, 3.617, 23.39], [9.459, 2.47, 22.958], [9.461, 3.948, 21.577], [0.665, 5.716, 19.64], [5.297, 6.794, 15.129], [9.261, 7.275, 14.898], [7.711, 8.871, 23.386], [2.455, 1.221, 21.369], [9.466, 6.476, 21.389], [9.458, 1.223, 21.37], [2.464, 9.192, 21.566], [6.03, 10.138, 17.848], [0.709, 3.616, 23.392], [5.96, 1.219, 21.368], [4.538, 7.995, 16.42], [4.211, 5.06, 21.863], [2.331, 1.296, 19.155], [0.949, 2.538, 19.746], [4.376, 4.246, 17.865], [4.213, 8.873, 23.385], [4.225, 9.167, 17.958], [10.172, 0.735, 15.991], [7.461, 3.939, 17.904], [9.362, 2.31, 15.091], [6.043, 5.472, 17.924], [5.962, 7.723, 22.965], [1.323, 8.397, 14.174], [5.972, 2.819, 18.739], [6.062, 8.132, 13.6], [7.708, 1.175, 23.325], [4.215, 6.428, 23.338], [1.578, 0.45, 14.962], [4.525, 4.997, 15.961], [7.154, 2.83, 16.318], [4.212, 10.308, 21.849], [9.561, 8.261, 18.917], [4.401, 7.614, 19.308], [7.713, 6.428, 23.343], [4.446, 1.688, 15.023], [9.463, 9.194, 21.575], [4.219, 10.711, 19.698], [9.753, 1.644, 19.299], [5.962, 3.944, 21.571], [0.72, 6.429, 23.346], [2.458, 2.47, 22.957], [7.712, 10.672, 19.731], [8.268, 9.003, 13.931], [7.976, 9.434, 17.838], [9.962, 10.143, 14.057], [0.713, 10.31, 21.851], [0.707, 1.175, 23.326], [9.465, 7.727, 22.971], [2.778, 1.651, 16.081], [7.711, 5.062, 21.868], [3.392, 2.522, 17.898], [4.209, 3.617, 23.386], [0.716, 8.873, 23.385], [7.701, 9.604, 12.17], [2.242, 3.454, 15.401], [5.992, 1.005, 19.318], [0.354, 6.919, 13.657], [7.653, 5.322, 19.795], [2.131, 8.179, 18.358], [8.616, 6.507, 11.601], [1.648, 6.544, 12.369], [7.132, 5.692, 15.092], [7.166, 7.835, 19.034], [7.362, 8.011, 16.272], [8.73, 5.803, 17.252], [4.184, 6.257, 11.564], [5.293, 1.716, 13.454], [9.05, 3.37, 18.794], [6.006, 6.604, 19.43], [3.586, 6.307, 14.135], [3.674, 8.47, 12.692], [0.579, 9.097, 18.203], [2.544, 5.162, 15.564], [7.699, 10.799, 15.132], [7.455, 4.488, 13.446]]}, "run_times": ["melt and quench of 2 cells with the learned potential PET-MAD, 64 runs (166 atoms): 3,446 to 5,649 s each on 4 vCPUs (AMD EPYC).", "r²SCAN relaxation, 128 runs (166 atoms): 92 to 744 s each on 16 vCPUs (AMD EPYC, Intel Xeon).", "HSE06 single point, 4 runs (166 atoms): 446 to 1,304 s each on 16 vCPUs (AMD EPYC, Intel Xeon)."]}